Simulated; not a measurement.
{"formula": "Cs2TlAsCl6", "space_group": "P2_1/c", "property": "electric field gradients and quadrupole couplings", "method": {"name": "r²SCAN+rVV10", "program": "dft", "known_error": "In our tests on 74 crystals, 83 quadrupole couplings of various elements lay typically 10% from the measured ones, and within 25% four times in five, though small ones can be far off."}, "notes": ["The gradients are for atoms at rest. Vzz is the tensor's principal value of largest size. A coupling is the size of eQVzz/h, for the isotope's tabulated quadrupole moment Q (Stone, IAEA, INDC(NDS)-0833, 2021). A site's number counts its element's sites in the structure's order.", "Spin–orbit coupling is left out, which can move the gradients at and beside Tl. In our tests it moved some heavy elements' by next to nothing, and Bi's in Bi₂Se₃ by over half.", "We haven't compared a gradient at Tl with measurement, so the known error doesn't cover it.", "The remaining notes are on the crystal's structure and ground state.", "Without spin–orbit coupling, the gap in r²SCAN+rVV10 of a halide of Tl or Pb is typically about 10% too narrow.", "With spin–orbit coupling a gap in r²SCAN+rVV10 is usually too narrow, so it needn't be nearer the real one than the gap without."], "caution": "Some of these results are doubtful; see the notes after them.", "values": {"sites": {"Cs": {"Vzz_1e21_V_per_m2": 1.6, "asymmetry": 0.94, "isotope": "133Cs", "quadrupole_coupling_size_MHz": 0.133, "highest_NQR_line_MHz": 0.026}, "Tl": {"Vzz_1e21_V_per_m2": 0.95, "asymmetry": 0.17}, "As": {"Vzz_1e21_V_per_m2": 0.032, "asymmetry": 0.62, "isotope": "75As", "quadrupole_coupling_size_MHz": 0.244, "highest_NQR_line_MHz": 0.129}, "Cl1": {"Vzz_1e21_V_per_m2": 14.1, "asymmetry": 0.01, "Vzz_axis": "towards a neighbouring As", "isotope": "35Cl", "quadrupole_coupling_size_MHz": 27.9, "highest_NQR_line_MHz": 13.9}, "Cl2": {"Vzz_1e21_V_per_m2": 14.1, "asymmetry": 0.02, "Vzz_axis": "towards a neighbouring As", "isotope": "35Cl", "quadrupole_coupling_size_MHz": 27.9, "highest_NQR_line_MHz": 13.9}, "Cl3": {"Vzz_1e21_V_per_m2": 14.1, "asymmetry": 0.02, "Vzz_axis": "towards a neighbouring As", "isotope": "35Cl", "quadrupole_coupling_size_MHz": 27.9, "highest_NQR_line_MHz": 13.9}}}, "structure": {"cell": {"a": 7.739, "b": 7.637, "c": 13.344, "beta": 125.42}, "sites": [["Cs", "4e", 0.2512, 0.0127, 0.7501], ["Tl", "2a", 0, 0, 0], ["As", "2d", 0.5, 0, 0.5], ["Cl", "4e", 0.24, -0.0031, 0.272], ["Cl", "4e", 0.2744, 0.7114, 0.0184], ["Cl", "4e", 0.3055, 0.2522, 0.0141]], "relaxed_in": "r²SCAN+rVV10", "starting_structure": "a calculated one from the Alexandria database"}, "ground_state": {"method": "r²SCAN+rVV10", "program": "dft", "energy_above_hull_meV_per_atom": 33, "magnetic_order": "none"}, "notes_on_the_results": {"notes": ["By Löwdin's projections, Cl1's p orbital along the axis of Vzz holds 1.61 electrons, and the two across it 1.89 each on average; Cl2's p orbital along the axis of Vzz holds 1.61 electrons, and the two across it 1.89 each on average; Cl3's p orbital along the axis of Vzz holds 1.61 electrons, and the two across it 1.89 each on average. These counts move charge from anions to cations, so they compare only between sites with like neighbours, and to about 0.03 electron. In our tests such counts followed large changes of a gradient, but not always those of about 10%.", "Where the asymmetry is near 1, Vzz's sign and axis say little."]}, "run_times": {"this_property": ["r²SCAN+rVV10 single point with electric field gradients (20 atoms, 75 k-points): 14 s on 16 vCPUs (Intel Xeon).", "r²SCAN+rVV10 single point (20 atoms, 75 k-points): 20 s on 16 vCPUs (Intel Xeon).", "Together these used 9.1 vCPU-minutes."]}}